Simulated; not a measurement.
{"formula": "KBiCuCl5", "space_group": "C2/c", "property": "Bader charges", "method": {"name": "r²SCAN+rVV10, with Bader's analysis of the density", "program": "our DFT code", "known_error": "In our tests on over 100 crystals, our DFT code's and VASP's mean charges of an element differed by 0.01 e in the median, and by about 0.3 e at most, in perchlorates, where our DFT code's match a calculation with all the electrons."}, "notes": ["A Bader charge is not an oxidation state: in a salt it's usually smaller, and in an alloy it also counts how the atoms share the space.", "Our own script averages the atoms' charges, and gives any maximum of the density on a bond between two like atoms of a non-metal or metalloid to those atoms.", "The values leave out spin–orbit coupling.", "The remaining notes are on the crystal's structure and ground state.", "r²SCAN binds monovalent Cu in halides too weakly against divalent Cu and the metal, by 0.3 to 0.5 eV for each Cu atom in our tests against measurement. So it makes the real CuCl, CuBr and CuI unstable, and halides with less Cu too stable.", "r²SCAN+rVV10 puts Cu's and Ag's filled d levels too high, so such a compound's gap is typically 1 to 2 eV too narrow, and can close.", "With spin–orbit coupling a gap in r²SCAN+rVV10 is usually too narrow, so it needn't be nearer the real one than the gap without."], "values": {"mean_charges_e": {"K": 0.88, "Bi": 1.72, "Cu": 0.69, "Cl": -0.66}, "mean_basin_volumes_Å3": {"K": 22.3, "Bi": 20.7, "Cu": 15.0, "Cl": 33.1}}, "structure": {"cell": {"a": 8.518, "b": 11.714, "c": 9.673, "beta": 111.4}, "sites": [["K", "4e", 0, 0.3671, 0.25], ["Bi", "4a", 0, 0, 0], ["Cu", "4e", 0, 0.6865, 0.25], ["Cl", "4e", 0, 0.1029, 0.25], ["Cl", "8f", 0.1276, 0.204, 0.6253], ["Cl", "8f", 0.1779, 0.4242, 0.9425]], "relaxed_in": "r²SCAN+rVV10", "starting_structure": "a calculated one from the Alexandria database"}, "ground_state": {"method": "r²SCAN+rVV10", "program": "our DFT code", "energy_above_hull_meV_per_atom": 43, "magnetic_order": "none"}, "run_times": {"this_property": ["Our DFT code, r²SCAN+rVV10 single point with Bader charges (16 atoms, 100 k-points): 16 s on 16 vCPUs (Intel Xeon)."]}}